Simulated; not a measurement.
{"formula": "Sc4CS", "space_group": "Imma", "property": "magnetic ground state among collinear orders", "method": {"name": "r²SCAN", "program": "dft", "known_error": "On metals with no moment on V to Ni or in an f shell in our tests, it told rightly whether a magnet has a net moment or is an antiferromagnet in 4 of 7, gave moments to 7 of 18 that have no magnetic order, and made weak magnets' moments several times too large. Its competing phases and elements may have used any of our builds. Put on one zero, their energies agreed within 0.13 meV per atom in nine of ten, but about one magnetic run in fifty ended in another state."}, "values": {"magnetic_order": "none", "kind_of_order_is_decided_in_this_method": true, "net_moment_μB_per_formula_unit": 0.0}, "structure": {"cell": {"a": 6.838, "b": 6.996, "c": 9.73}, "sites": [["Sc", "8h", 0, 0.029, 0.2586], ["Sc", "8i", 0.2382, 0.25, 0.4836], ["C", "4c", 0.25, 0.25, 0.25], ["S", "4a", 0, 0, 0]], "relaxed_in": "r²SCAN", "starting_structure": "a calculated one from the Alexandria database"}, "ground_state": {"method": "r²SCAN", "program": "dft", "energy_above_hull_meV_per_atom": 51}, "notes_on_the_results": {"notes": ["No lower state came from starting with parallel or opposed spins."]}}